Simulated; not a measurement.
{"formula": "CuBr", "space_group": "F-43m", "property": "the gap and the moments in HISS, a hybrid with two range separations", "method": {"name": "a middle-range hybrid, starting from the crystal as relaxed in r²SCAN", "program": "dft", "run_in": "HISS", "in_general": "HISS has exact exchange only at middle range (Lucero et al., 2012). Spin–orbit coupling and zero-point motion are left out. Allowing for those, in our tests it usually beat HSE06 in main-group semiconductors above 1.5 eV (tetrahedral ones mostly within 0.3), copper and silver halides, and wide-gap ionic crystals, though there it stays too narrow. Narrower gaps were too wide, and transition-metal oxides' by up to 3 eV. The DFT code gives the levels and the moments, and our own scripts find the band edges among them.", "caveats": ["The authors of HISS fitted its three parameters partly to the band gaps of a small set of solids, and this crystal may have been among them."]}, "notes": ["The DFT code calculated the crystal as relaxed in r²SCAN, with no atom moved, in HISS, which has exact exchange only at middle range, on PBE: at most 36%, where two electrons are 0.8 Å apart, and none where they meet or are far apart."], "values": {"band_gap_by_HISS_in_eV": 2.82, "excess_of_the_least_direct_gap_over_the_band_gap_by_HISS_in_eV": 0}, "structure": {"cell": {"a": 5.656}, "sites": [["Cu", "4a", 0, 0, 0], ["Br", "4c", 0.25, 0.25, 0.25]], "relaxed_in": "r²SCAN", "starting_structure": "a measured one from the Crystallography Open Database"}, "notes_on_the_results": {"notes": ["Band gap (HISS): 2.82 eV, direct, at Γ. r²SCAN's own gap is 0.90 eV, and direct."]}, "run_times": {"this_calculation": ["HISS single point (2 atoms, 7×7×7 k-mesh): 5 s on 16 vCPUs (Intel Xeon)."]}}